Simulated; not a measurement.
{"step": "AlH3(N(CH3)3)* → AlH2(N(CH3)3)* + H*", "covered_by": "acac*, 4 in the cell, or 2.3 a nm²", "abbreviations": {"acac": "acetylacetonate, C5H7O2"}, "face": "Mo(110)", "about": "Part of a network of reactions for the thermal atomic layer deposition of Mo on itself. The slab was cut from the crystal at rev-vdW-DF2's lattice (a = 3.149 Å), and is 6.7 Å thick, with its lowest 50% of atoms held. In rev-vdW-DF2's tests of this slab with Cl, CO and an adatom, a finer k-mesh than the energies' moved an energy of adsorption by up to 0.03 eV (1.5%), a wider cell (where the site was the same) by 0.02 eV (0.8%), and more held layers by 0.02 eV (0.9%), where the percentages are of those energies' mean size. ", "method": "Plane-wave PAW DFT in our DFT code. rev-vdW-DF2 made the structures and vibrations, from starts that learned potentials proposed, and r²SCAN+rVV10, optB88-vdW and RPBE are single points on those structures. optB88-vdW is close kin to rev-vdW-DF2, so their agreement shows little. RPBE has no dispersion, so it binds large fragments too weakly, to the slab and to each other. A star marks what is adsorbed. Energies are electronic, with no zero-point energy unless they say so. PET-MAD ran with D3 dispersion. The slab is Mo100, with its lowest 50 atoms held, in a cell of 1.75 nm² by 25 Å, with a dipole correction. Its k-mesh is 2×2 shifted for structures and 3×3 for energies, which are extrapolated from a Gaussian smearing of 0.2 eV. Each energy had a search for lower electronic states. rev-vdW-DF2's also tested for a magnet, and the other methods have spin only where it found one. In a bond or a structure the slab's atoms are marked (s) and the layer's (l), and z is from the slab's highest atom under the layer alone. Atoms count as bonded within 1.22 times the sum of their covalent radii plus 0.1 Å, and hollows of different stacking aren't told apart. Wavenumbers are with the slab held still, so by the reduced mass the stretch of a bond to one of its atoms is too low, by up to about half where that atom is much the lighter. The layer is held still too, so the stretch of a heavy atom's bond to one of its light atoms can be several times too low. The layer's copies are spectators, and whatever the equation names is added to them. Every structure has that same count, which stay whole on the slab but are arranged anew, and its energy is taken against the layer alone, as its own search arranged it, which needn't be the lowest way. What is added can squeeze the spectators into the rest of a small cell, which can cost more than on a wide face at this coverage. Only a metal atom that is added, bare or in a complex, may bond to spectators, and not if one of its ligands is their like. Any other bond to one counts as another species, and so as another step. Whether such a layer would form, or last at a process's temperature, isn't tested here. Each reactant and product is at its lowest found, in a cell of its own with the whole layer. But AlH3(N(CH3)3)* was sought by landing the free molecule, so a lower form may lie behind a barrier. A path may pass through such a form, and the values still count from the given one.", "the_layer_alone_in_rev-vdW-DF2": {"copies_by_their_bonds": {"C to 1 Mo (×2); C to 2 Mo; O to 2 Mo (×2)": 3, "C to 2 Mo (×3); O to 2 Mo; O to 3 Mo": 1}}, "search": "The learned potential PET-MAD began 18 scans and 40 guesses with the bonds half made, tried tops in 64 further arrangements of the spectators, and refined the lowest. DFT tried 2 of its lowest paths, and a lower one may exist. Moves between sites, of the spectators too, are taken to be faster than the step.", "known_errors": ["Against 15 barriers of small molecules on Ru, Rh, Ir and NiAl, derived from measurements (three are those of functionals that match molecular beams, one of them RPBE), the mean absolute error was 0.41 eV (46% of the mean size) in rev-vdW-DF2, 0.50 (55%) in r²SCAN+rVV10, 0.35 (39%) in optB88-vdW and 0.16 (18%) in RPBE. On average rev-vdW-DF2 put the 7 from the gas 0.56 eV (77%) too low, the 5 splittings on the surface 0.29 eV (31%) too low and the 3 recombinations 0.28 eV (22%) too high. In rev-vdW-DF2, 29 differences between them of over 0.2 eV (0.87 on average) were 58% off, and 86% had the right sign. So rev-vdW-DF2 missed our pass mark (0.2 eV and 25%, with differences under 50% off and 85% right in sign). RPBE met it. Trends between faces are barely tested. No measured case had a halogen, a precursor or a large ligand, or was on Mo or a silicide.", "In all 26 whole reactions that were checked against tabulated enthalpies (of metal halides, carbonyls and RuO₄), all four methods put the way from the gaseous precursor to the film too far uphill, by a mean 1.6 to 1.9 eV a molecule (47% to 57% of the mean size). Their spread doesn't show this error, and how it's shared among the steps is unknown.", "That check is of clean faces. Among spectators only two values were checked, water's binding among O on Ru and CO's barrier to burning among O on Rh (with 0.44 of a layer, against the measured 0.5), and the mean absolute error was 0.18 eV (20% of the mean size) in rev-vdW-DF2, 0.33 (37%) in r²SCAN+rVV10, 0.18 (21%) in optB88-vdW and 0.27 (30%) in RPBE. These are too few for a pass.", "A lower arrangement may exist. A fragment that is no step's reactant has seldom had such a start.", "Of 161 random states and tops on covered faces, a search twice as long from another seed found one lower by over 0.1 eV for 29 (18%), by 1.12 eV at most, and only a higher one for 25. It found one for 1 of the 2 that had none.", "In 14 random cases with no spin in the narrower cells, VASP's r²SCAN+rVV10 gave the saddles' heights over their two ends within 0.008 eV of this program's on average (1.0% of their mean size), and 0.04 eV at worst."], "outcome": "The top is a saddle that was converged on DFT's forces, with a negative curvature along its mode. DFT relaxations from its two sides gave the structures before and after it. Those could stop at 0.05 eV/Å, so either may be a shelf and no true minimum.", "top_above_the_reactants_eV": {"covered": {"rev-vdW-DF2": 0.07, "r²SCAN+rVV10": 0.07, "optB88-vdW": 0.08, "RPBE": 0.08, "range": "0.01 eV, of values near zero (0.01 eV without RPBE)"}, "clean": {"rev-vdW-DF2": 0.08, "r²SCAN+rVV10": 0.07, "optB88-vdW": 0.1, "RPBE": 0.08}}, "top_above_the_free_molecule_eV": {"covered": {"rev-vdW-DF2": -2.85, "r²SCAN+rVV10": -3.44, "optB88-vdW": -2.61, "RPBE": -1.2, "range": "2.24 eV, 89% of their mean size (0.83 eV without RPBE)", "signs": "agree"}, "clean": {"rev-vdW-DF2": -3.46, "r²SCAN+rVV10": -3.88, "optB88-vdW": -3.33, "RPBE": -2.51}}, "rise_of_the_top_from_the_clean_face_eV": {"rev-vdW-DF2": 0.6, "r²SCAN+rVV10": 0.44, "optB88-vdW": 0.72, "RPBE": 1.32, "range": "0.88 eV, 114% of their mean size (0.28 eV without RPBE)", "signs": "agree"}, "entrance": "PET-MAD pressed the molecule through the layer onto the slab and lifted it off in several ways, and DFT relaxed only the highest point of the lowest one or two, with the height of its centre held and springs that keep its bonds from stretching far, which can raise it. A point whose layer then moved by over 0.8 Å is passed over, so the easiest way in may be lower. It lay 4.5 Å from the slab, and at -0.24 eV against the free molecule in rev-vdW-DF2. So no clear barrier over the gas was seen, but the potential may hide one further in. The layer moved by up to 0.5 Å in that relaxation, so a point further in may lie higher.", "rates": {"about": "By transition-state theory, at kT/h over the highest in free energy of the top and the two sides, with no tunnelling, diffusion or count of equivalent paths. Where two fragments meet, a constant is per site, and is to be multiplied by both coverages. The adsorbate's atoms vibrate harmonically on a rigid slab, with imaginary modes and those under 50 cm⁻¹ raised to that, which understates the entropy of what is loosely bound. They leave out the layer's own vibrations and the entropy of its arrangements. The products apart have no energy here, so no rise to them is counted.", "°C": [200, 300, 400], "forward": {"rev-vdW-DF2_zero_point_change_to_the_top_eV": -0.07, "rev-vdW-DF2_prefactor_over_the_top_at_300_°C_per_s": "1.4e+13", "log10_rate_constant_per_s": {"rev-vdW-DF2": [13.0, 13.1, 13.1], "r²SCAN+rVV10": [13.0, 13.1, 13.1], "optB88-vdW": [12.9, 13.0, 13.1], "RPBE": [13.0, 13.1, 13.1], "range": [0.1, 0.1, 0.0], "range_without_RPBE": [0.1, 0.1, 0.0]}}, "from_the_gas": {"about": "Of an ideal gas that is trapped at every collision, and then either leaves or takes this step, on 15 sites a nm². It assumes a free way to where the path begins, which may be a ready hole in the layer, so the real chance may be orders of magnitude lower.", "collisions_per_site_and_s_at_10_Pa": [8600.0, 7800.0, 7200.0], "log10_chance_per_collision_if_the_way_in_is_free": {"rev-vdW-DF2": [0.0, 0.0, 0.0], "r²SCAN+rVV10": [0.0, 0.0, 0.0], "optB88-vdW": [0.0, 0.0, 0.0], "RPBE": [0.0, 0.0, 0.0], "range": [0.0, 0.0, 0.0], "range_without_RPBE": [0.0, 0.0, 0.0]}}}, "in_rev-vdW-DF2": {"apart": {"AlH3(N(CH3)3)*": "Al to 3 Mo; H to 1 Mo (×3)", "H*": "H to 3 Mo"}, "along_the_path": {"before": {"eV_against_the_top_on_the_structures_mesh": -0.08, "parting_Al1–H17_Å": 1.81, "bonded": "Al to 3 Mo; H to 1 Mo (×3)"}, "top": {"eV_against_the_top_on_the_structures_mesh": 0.0, "parting_Al1–H17_Å": 2.27, "bonded": "Al to 3 Mo; H to 1 Mo (×3)"}, "after": {"eV_against_the_top_on_the_structures_mesh": -0.25, "parting_Al1–H17_Å": 3.29, "bonded": "Al to 3 Mo; H to 1 Mo (×2); H to 3 Mo"}}, "at_the_top": {"bonds_to_the_slab_Å": {"Al1–Mo(s)": [2.55, 2.62, 2.63], "H15–Mo(s)": [1.91], "H16–Mo(s)": [1.9], "H17–Mo(s)": [1.8]}, "own_bonds_Å": {"Al1–N6": 2.04, "C2–N6": 1.49, "N6–C7": 1.49, "N6–C11": 1.49, "Al1–H15": 1.75, "Al1–H16": 1.78}, "bader_charge_e": 0.04, "bader_charges_e": {"Al1": 1.78, "C2": 0.27, "N6": -1.14, "C7": 0.28, "C11": 0.27}, "work_function_eV": {"the_layer_alone": 3.74, "with_it": 2.9}, "wavenumbers_cm-1": "526i 66 82 95 132 157 167 218 237 256 280 289 307 367 397 414 420 433 525 801 973 978 1034 1074 1082 1090 1168 1218 1224 1226 1300 1353 1387 1390 1421 1428 1432 1435 1445 1456 1462 1606 2927 2931 2935 3010 3016 3023 3041 3054 3056", "to_the_nearest_spectators_Å": ["H5–H(l) 2.19", "H14–H(l) 2.24", "H5–H(l) 2.35"], "structure_Å": "Al1 0.00 0.00 1.89; C2 1.72 0.22 4.19; H3 1.78 1.29 3.94; H4 1.94 0.07 5.26; H5 2.46 -0.33 3.58; N6 0.36 -0.29 3.88; C7 -0.63 0.42 4.72; H8 -0.53 1.50 4.58; H9 -1.65 0.11 4.43; H10 -0.46 0.17 5.78; C11 0.30 -1.75 4.16; H12 0.99 -2.29 3.49; H13 0.56 -1.94 5.21; H14 -0.72 -2.11 3.97; H15 -1.56 -0.78 1.82; H16 0.17 1.77 1.88; H17 1.70 -1.47 1.53; Mo(s) -1.50 -0.86 -0.09; Mo(s) 0.26 1.77 -0.02; Mo(s) 1.27 -0.89 -0.12; H(l) 3.22 -2.27 2.92; H(l) -1.98 -3.80 3.21; H(l) 3.48 1.07 1.98"}}, "notes": ["Some of the clean face's values are from a cell of another width."], "doubts": ["Some of these results are doubtful; see the notes after them."], "notes_on_the_results": {"doubts": ["On PET-MAD 18 of 56 starts of AlH3(N(CH3)3)* broke up, so it may split where it reaches the slab, as most of those starts put it in a ready hole in the layer. Its state is only the lowest that stayed whole.", "In rev-vdW-DF2 1 of 3 starts of AlH3(N(CH3)3)* on the clean face didn't stay as they were. The lowest of those became AlH2(N(CH3)3)* + H*, 0.11 eV above the given state, which may be short-lived.", "On PET-MAD 71 of 112 starts of AlH3(N(CH3)3)* on the clean face broke up, so it may split as it lands. Its state is only the lowest that stayed whole."]}, "run_times": ["a search for a fragment's layers with the learned potential PET-MAD (212 atoms): 4,289 s on 16 vCPUs (AMD EPYC).", "anneals by molecular dynamics, and relaxations with a learned potential, and not DFT (156 atoms): 136 s on one shared H100.", "relaxations with a learned potential, and not DFT (156 atoms): 3 s on one shared H100.", "rev-vdW-DF2 relaxation of a slab in our DFT code, 4 runs (156 atoms): 498 to 811 s each on 16 vCPUs (AMD EPYC).", "a run of our DFT code that needed more memory, 3 runs (156 to 173 atoms): 304 to 476 s each on 16 vCPUs (AMD EPYC).", "rev-vdW-DF2 single point on a slab in our DFT code, with a search for lower electronic states, 3 runs (156 to 173 atoms): 426 to 655 s each on 32 vCPUs (AMD EPYC, Intel Xeon).", "a search for a fragment's poses with the learned potential PET-MAD (117 atoms): 1,320 s on 16 vCPUs (AMD EPYC).", "a search for a step's saddles with the learned potential PET-MAD, 2 runs (117 to 173 atoms): 1,380 to 3,152 s each on 16 vCPUs (Intel Xeon).", "a search for a fragment's poses among spectators with the learned potential PET-MAD (173 atoms): 2,068 s on 16 vCPUs (AMD EPYC).", "rev-vdW-DF2 search for a saddle and its ends in our DFT code, with the learned potential PET-MAD choosing the steps (173 atoms): 4,653 s on 16 vCPUs (Intel Xeon).", "r²SCAN+rVV10 single point on a slab in our DFT code, with a search for lower electronic states, 2 runs (156 to 173 atoms): 420 to 1,071 s each on 16 vCPUs (AMD EPYC, Intel Xeon).", "optB88-vdW single point on a slab in our DFT code, with a search for lower electronic states, 2 runs (156 to 173 atoms): 154 to 179 s each on 16 vCPUs (AMD EPYC).", "RPBE single point on a slab in our DFT code, with a search for lower electronic states, 2 runs (156 to 173 atoms): 107 to 149 s each on 16 vCPUs (AMD EPYC).", "rev-vdW-DF2 single point on a slab in our DFT code, with a search for lower electronic states (156 atoms): 78 s on 16 vCPUs (AMD EPYC).", "rev-vdW-DF2 force constants of an adsorbate by finite differences in our DFT code, 3 runs (173 atoms): 2,396 to 4,749 s each on 16 vCPUs (AMD EPYC, Intel Xeon)."]}